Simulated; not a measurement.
{"formula": "CsFe2Cl8", "space_group": "C2/m", "property": "relaxed structure and formation energy", "method": {"name": "r²SCAN+U+rVV10 (U = 2.5 eV on Fe)", "program": "dft", "known_error": "On oxides and halides with a U in our tests, it missed measured formation enthalpies by 0.03 eV per atom and volumes by 2% on average. Its competing phases and elements may have used any of our builds. Put on one zero, their energies agreed within 0.13 meV per atom in nine of ten, but about one magnetic run in fifty ended in another state."}, "notes": ["A learned potential took the relaxation's first steps, and DFT finished it. No distortion of lower symmetry was looked for, except any that an order of spins or orbitals brings, so the crystal may be unstable against one.", "The hull is built from a list of measured and predicted phases of these elements, in the same method. Most of those were relaxed by a learned potential and then loosely by DFT, which in a few left the potential's cell as it was.", "The energies of the metals with a U, and of O₂, F₂ and Cl₂, each have a shift that is fitted to measured formation enthalpies.", "The states at the Fermi level are averaged over about 0.1 eV.", "A label such as Cl1 counts that element's sites, in the structure's order.", "The formation energy is relative to bcc Cs, Fe's fitted energy and Cl₂'s fitted energy.", "Our list of phases has no other structure of this formula, so none was compared.", "r²SCAN+U+rVV10 can choose the wrong magnetic order, or give one to a crystal that really has none."], "caution": "Some of these results are doubtful; see the notes after them.", "structure": {"cell": {"a": 13.049, "b": 6.305, "c": 8.78, "beta": 111.84}, "sites": [["Cs", "2a", 0, 0, 0], ["Fe", "4i", 0.2133, 0, 0.6834], ["Cl", "4i", 0.1659, 0, 0.4183], ["Cl", "4i", 0.3924, 0, 0.8136], ["Cl", "8j", 0.1392, 0.2644, 0.7703]], "relaxed_in": "r²SCAN+U+rVV10 (U = 2.5 eV on Fe)", "before_relaxation": {"source": "a calculated one from the Alexandria database", "space_group": "C2/m", "cell": {"a": 13.953, "b": 6.695, "c": 9.109, "beta": 114.46}, "sites": [["Cs", "2a", 0, 0, 0], ["Fe", "4i", 0.203, 0, 0.696], ["Cl", "4i", 0.1651, 0, 0.44], ["Cl", "4i", 0.375, 0, 0.8268], ["Cl", "8j", 0.1368, 0.2545, 0.7676]]}}, "values": {"formation_energy_eV_per_atom": -1.126, "energy_above_hull_meV_per_atom": 104, "band_gap_eV": 0.0, "states_at_fermi_level_per_eV_per_atom": 0.12, "unenhanced_sommerfeld_coefficient_mJ_per_K2_per_mol_of_atoms": 0.27, "density_g_per_cm3": 2.62, "volume_Å3_per_atom": 30.48, "magnetic_order": "antiferromagnetic", "kind_of_order_is_decided_in_this_method": true, "net_moment_μB_per_formula_unit": 0.0, "dimensions_of_bonding": 3, "is_polar": false, "nearest_neighbours_Å": {"Fe–Cl": 2.17, "Cs–Cl": 3.5}, "neighbours": {"Cs": "10 Cl (2 at 3.50 and 8 at 3.59 Å)", "Fe": "4 Cl (1 at 2.17, 1 at 2.19 and 2 at 2.20 Å) [FeCl₄ tetrahedron, angles 98 to 113°]", "Cl1": "1 Fe at 2.17 Å and 1 Cs at 3.50 Å", "Cl2": "1 Fe at 2.19 Å and 2 Cs at 3.59 Å", "Cl3": "1 Fe at 2.20 Å and 1 Cs at 3.59 Å"}, "lowest_mixture_of_other_formulas": [{"formula": "FeCl3", "space_group": "R-3", "share_of_atoms": 0.485, "formation_energy_eV_per_atom": -1.054, "structure_is_from": "the Materials Project"}, {"formula": "Cs3Fe2Cl9", "space_group": "P6_3/mmc", "share_of_atoms": 0.424, "formation_energy_eV_per_atom": -1.696, "structure_is_from": "the Materials Project"}, {"formula": "Cl2", "share_of_atoms": 0.091}], "energy_above_that_mixture_meV_per_atom": 104}, "notes_on_the_results": {"notes": ["Occupations of the d shells' natural orbitals, out of 1 for each spin, with U = 2.5 eV on Fe: Fe, majority 1.00 × 3, 0.99, 0.97 and minority 0.26 × 2, 0.24, 0.13 × 2.", "The electrons with a U may settle in several states, and this is the lowest that a search found in this cell.", "Its Fermi level lies about 0.5 eV below a gap of about 2.0 eV, with 2 holes between them for every 22 atoms.", "The crystal comes out as a metal with its U, which suits insulators: a U favours moments, and an order of charges or orbitals that would open a gap can be missed."]}, "run_times": {"relaxation_and_ground_state": ["The learned potential PET-OMat, first guess at the structure, which DFT may not use (11 atoms): 9 s on 4 vCPUs (AMD EPYC).", "r²SCAN+U+rVV10 single point, 4 runs (11 atoms): from 10 s to 17 s (both of those: 30 k-points, spin-polarised) on 4 vCPUs, summing to 54 s.", "r²SCAN+U+rVV10 single point, 26 runs (spin-polarised): from 5 s (11 atoms, 100 k-points, light settings) to 41 s (22 atoms, 144 k-points) on 16 vCPUs, summing to 6.9 min.", "r²SCAN+U+rVV10 search for the lowest filling of the orbitals, 2 runs (spin-polarised, light settings): 64 s (22 atoms, 9 k-points) and 3.5 min (11 atoms, 12 k-points) on 4 vCPUs (Intel Xeon).", "r²SCAN+U+rVV10 relaxation, 2 runs (11 atoms, 120 k-points, spin-polarised): 10 s (2 steps) and 39 s (10 steps) on 16 vCPUs.", "r²SCAN+U+rVV10 single point with band energies (22 atoms, 144 k-points, bands at 138 k-points, spin-polarised): 65 s on 16 vCPUs (AMD EPYC).", "Together these used 2.7 vCPU-hours."]}}